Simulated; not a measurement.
{"formula": "Ag2InBS4", "space_group": "I-4", "property": "refractive index and optical absorption", "method": {"name": "r²SCAN by independent particles, moved to HSE06's gap, without excitons, local fields, phonons or spin–orbit coupling", "program": "dft", "known_error": "In our tests on 54 crystals with direct gaps over 1.2 eV, it missed the refractive index measured below the gap by 3% on average, while Abbe numbers were about a quarter too high, and absorption near the edge was often only half the measured."}, "notes": ["The onsets share the error of HSE06's gap. In our tests on 80 compounds of Cu or Ag, HSE06 missed the measured gap by 0.35 eV on average, and was usually too narrow.", "The remaining notes are on the crystal's structure and ground state.", "r²SCAN puts Cu's and Ag's filled d levels too high, so such a compound's gap is typically 0.6 to 1.1 eV too narrow, and can close."], "structure": {"cell": {"a": 5.658, "c": 10.107}, "sites": [["Ag", "2a", 0, 0, 0], ["Ag", "2c", 0, 0.5, 0.25], ["In", "2b", 0, 0, 0.5], ["B", "2d", 0, 0.5, 0.75], ["S", "8g", 0.1992, 0.2955, 0.6437]], "relaxed_in": "r²SCAN", "starting_structure": "a calculated one, made by putting other elements into a structure from the Materials Project or the Crystallography Open Database and relaxing it with the learned potential PET-OMat"}, "values": {"refractive_index_at_long_wavelengths": 2.53, "electronic_permittivity": 6.42, "refractive_index_at_589_nm": 2.74, "refractive_index_at_589_nm_by_polarisation": {"across c": 2.75, "along c": 2.73}, "birefringence_at_long_wavelengths": 0.032, "birefringence_at_589_nm": 0.021, "abbe_number": null, "onset_of_direct_absorption_at_1_per_μm_eV": 2.47, "onset_above_band_gap_eV": 0.32, "onset_of_direct_absorption_at_10_per_μm_eV": 3.27, "direct_absorption_at_589_nm_per_μm": 0, "efficiency_of_an_ideal_solar_cell_0.5_μm_thick_by_direct_absorption_percent": 11.4}, "ground_state": {"method": "r²SCAN", "program": "dft", "energy_above_hull_meV_per_atom": 23, "magnetic_order": "none"}, "notes_on_the_results": {"notes": ["Every transition is moved up by 0.66 eV, which makes the least direct gap 2.39 eV, as in HSE06. The band gap in HSE06 is 2.15 eV, and without phonons nothing is absorbed between the two.", "The transition across r²SCAN's least direct gap, at Γ, is allowed: its Kane energy 2|p|²/m is 2.08 eV, as a mean over polarisations (0.00 across c and 6.2 along c). Another strong transition lies only 0.12 eV higher, and isn't counted.", "Some polarisation reaches 1 per μm at 2.40 eV, and at 2.52 eV all of them do, a spread of 0.12 eV. By axis, it is first reached at 2.52 eV across c and 2.40 eV along c.", "Up to 9 eV, the mean ε₂, smoothed, has peaks of 5.5 at 3.5 eV, 6.3 at 4.8 eV and 8.3 at 7.0 eV.", "The mean index rises by 0.2509 from 656 to 486 nm, for an Abbe number of 6.9, which doesn't count, since the crystal absorbs at or near those wavelengths.", "Sunlight (AM1.5G) offers 11.5 mA/cm² above the band gap of 2.15 eV, of which a film 500 nm thick on a mirror, with no reflection at its front, absorbs 6.7 by direct transitions. With only the radiative loss of a perfect absorber with that gap, a film's efficiency would be 11.4%."]}, "run_times": {"this_property": ["HSE06 single point with band energies (8 atoms, 5×5×5 k-mesh, bands at 2 k-points): 97 s on 16 vCPUs (Intel Xeon).", "r²SCAN single point with independent-particle optics, 2 runs (8 atoms, 5×5×5 k-mesh): 9 s (1 k-point for the optics, 14 empty bands) and 1.7 min (32 empty bands) on 4 vCPUs.", "Together these used 33 vCPU-minutes."]}}